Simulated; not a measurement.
{"material": "amorphous Ge₂₀Te₄₅S₃₅", "nominal_atomic_percent": {"Ge": 20.0, "S": 35.0, "Te": 45.0}, "how_its_cells_were_made": "A learned potential (a NEP) cooled 6 melts of about 100 atoms (starting temperature 1200 K) at 0.7 K/ps, under 0.3 GPa, and another, PET-MAD, annealed them. VASP, in r²SCAN+rVV10 without spin, then relaxed each glass's atoms and volume at 0 K. The melts were cooled under a load, which was chosen to bring six trial glasses near their measured densities. So fast a quench leaves more disorder than a real glass has, and the composition may really crystallise or unmix.", "caution": "Some of these results are doubtful; see the notes after them.", "cell": "Number 2 of 6. One cell's values scatter about the glass's.", "atoms_in_the_cell": {"Ge": 20, "S": 35, "Te": 45}, "structure": {"method": "A learned potential's quench, last relaxed in r²SCAN+rVV10 by our DFT code.", "cubic_cell_side_angstrom": 14.76, "positions_angstrom": {"Ge": [[4.54, 7.26, 13.55], [8.34, 1.32, 12.25], [0.27, 9.52, 2.6], [9.17, 13.33, 14.27], [1.88, 6.11, 14.15], [6.42, 11.24, 1.18], [10.47, 4.96, 8.06], [8.92, 4.75, 11.2], [11.5, 2.4, 11.19], [6.11, 10.06, 12.65], [0.35, 6.57, 2.4], [8.25, 11.11, 8.26], [5.29, 7.6, 4.35], [11.46, 11.77, 7.07], [7.61, 12.95, 11.13], [3.56, 10.52, 3.28], [6.31, 8.62, 6.94], [13.25, 11.18, 9.39], [8.79, 7.75, 9.45], [7.85, 8.31, 0.17]], "S": [[5.24, 11.99, 2.94], [14.74, 5.76, 13.18], [9.13, 9.9, 9.92], [10.69, 7.17, 8.39], [7.82, 9.69, 1.94], [2.0, 5.37, 1.53], [8.7, 6.94, 11.52], [8.58, 4.25, 9.02], [6.6, 14.73, 11.92], [14.34, 8.14, 0.97], [10.59, 12.31, 0.87], [7.18, 13.26, 0.55], [6.2, 6.79, 0.19], [7.32, 8.37, 4.98], [4.25, 8.02, 6.32], [3.72, 5.21, 13.18], [5.87, 11.54, 11.04], [9.68, 7.07, 0.27], [2.68, 8.21, 14.27], [1.02, 7.95, 4.02], [1.86, 10.97, 1.86], [9.53, 0.78, 14.09], [4.26, 8.53, 2.63], [5.18, 8.29, 11.68], [6.84, 7.2, 8.56], [9.47, 12.47, 12.21], [13.04, 10.21, 7.35], [10.84, 4.32, 12.19], [9.46, 10.9, 6.43], [6.16, 10.71, 7.61], [8.21, 13.22, 8.98], [9.67, 1.2, 10.48], [11.56, 12.67, 9.1], [4.89, 10.53, 14.47], [8.2, 9.71, 13.24]], "Te": [[12.86, 9.44, 11.31], [14.18, 14.03, 1.15], [3.75, 14.66, 1.74], [9.38, 1.82, 6.62], [6.7, 4.55, 5.87], [1.52, 2.14, 9.03], [9.21, 6.03, 2.44], [10.42, 4.43, 5.49], [13.23, 3.14, 14.75], [12.35, 6.81, 5.04], [2.57, 2.39, 4.34], [12.1, 0.88, 6.87], [4.76, 3.57, 7.58], [2.1, 1.37, 13.19], [4.43, 14.12, 7.98], [7.03, 3.54, 12.45], [5.37, 5.14, 3.53], [2.57, 10.92, 5.65], [13.28, 4.92, 3.18], [0.9, 12.86, 4.5], [6.28, 1.38, 8.29], [14.64, 1.79, 5.06], [2.4, 6.18, 10.08], [0.14, 4.7, 6.89], [2.86, 13.62, 14.03], [12.44, 3.45, 8.89], [12.64, 12.3, 14.29], [6.2, 1.11, 4.04], [13.79, 1.61, 12.56], [6.55, 2.27, 1.53], [0.61, 14.53, 6.82], [2.04, 10.58, 10.85], [0.64, 12.7, 9.76], [12.27, 1.11, 1.69], [0.6, 7.07, 8.22], [9.08, 3.37, 1.76], [8.68, 0.04, 4.56], [11.76, 13.51, 5.12], [2.38, 5.05, 5.2], [13.1, 10.78, 3.74], [3.16, 0.23, 10.27], [11.22, 8.7, 3.39], [0.85, 4.16, 11.19], [2.27, 2.24, 1.32], [0.16, 10.4, 12.85]]}}, "density": {"method": "The volume that VASP's r²SCAN+rVV10 gave after the learned potential's quench.", "known_error": "It was about 4% under the measured density in 32 chalcogenide glasses and films.", "g_per_cm3": 4.29}, "thermal_conductivity": {"method": "Calculated by the harmonic theory of Allen and Feldman, in r²SCAN+rVV10 without spin, by our plane-wave PAW DFT code. That relaxed the cell's atoms again at its volume, to 0.003 eV/Å, and found its force constants by perturbation theory, at 300 eV and Γ. They were interpolated to 4×4×4 wavevectors, with the long-ranged forces of the Born charges. A mode's diffusivity sums its couplings to the others by the heat flux, and we gave that sum's delta function a Gaussian's standard deviation of 0.43 meV, which is four spacings of the lower half of the modes. The modes have Bose–Einstein statistics, and the structure is frozen at every temperature. Anharmonicity, the long free paths of sound waves, any electrons' heat and a film's interfaces are left out.", "known_error": "It usually reads low, and it failed its check on changes. For about 35 chalcogenide glasses and films at room temperature, it gave a median of about 0.75 of the measured value, and 0.6 to 1.15 for eight in ten. Most bulk selenides read about 0.7, as did Ge₂Sb₂Te₅, the best-measured film, while one laboratory's films and two Te-rich glasses mostly read high. It followed the changes among bulk Ge–Ga–Se glasses, but among like tellurides it did worse than assuming none. Other temperatures are unchecked, and many such glasses soften or crystallise below 600 K.", "cautions": ["Some of these results are doubtful; see the notes after them."], "at_300_k_w_per_m_k": 0.136, "along_x_y_and_z_at_300_k_w_per_m_k": [0.124, 0.152, 0.131], "by_temperature_w_per_m_k": {"100 K": 0.121, "150 K": 0.128, "200 K": 0.132, "250 K": 0.134, "300 K": 0.136, "400 K": 0.137, "500 K": 0.138, "600 K": 0.138}, "notes_on_the_results": {"cautions": ["In this cell, some interpolated modes away from Γ are imaginary, and are left out."]}}, "dielectric_response": {"method": "Perturbation theory in r²SCAN+rVV10 by our DFT code, on one shifted k-point, with the ions' part from the harmonic modes at Γ. One soft mode can dominate that part in a cell.", "known_error": "These weren't checked against measurements, and defect levels in a quenched cell's gap can inflate them. In 99 chalcogenide cells the electronic constant was a median 6% above that of a method in VASP, and the static one 9%. In this cell, the program warned that the k-points may be too few for this response.", "electronic_dielectric_constant": 9.53, "static_dielectric_constant": 20.5, "mean_born_charges_e": {"Ge": 2.74, "S": -1.67, "Te": 0.08}}, "notes_on_the_results": {"caution": ["Some or all of this glass's cells have partly unmixed, into domains about as wide as a cell. So the values can depend on the cell's size, and needn't be a uniform glass's. "]}, "run_times": ["r²SCAN+rVV10 relaxation, perturbation theory with a field and Allen–Feldman sums in our DFT code (100 atoms): 1,101 s on 16 vCPUs (AMD EPYC)."]}